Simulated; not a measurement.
{"series": "Exchange of X in Si(NMe2)3X with H2O, in the gas", "what_changes": "the ligand X", "about": "These values are gathered from the members' own records, and the series may have further members that aren't given here. A pair of members is compared in the methods that have both. The methods disagree on it if two put it in opposite orders, each by more than any stated margin, and it's otherwise too close to tell if one is within that margin. Signs are counted likewise. A percentage is null where the mean size is within the margin. Agreement between methods doesn't show that they're right.", "quantities": [{"quantity": "the reaction's enthalpy at 298 K, in kJ/mol", "methods_and_checks": ["Single points, in Gaussian bases, on PBE0-D3(BJ) structures, with shared vibrational and spin–orbit terms. CCSD(T) is in a triple-zeta basis, with MP2's correction to quadruple zeta. A member may never have been made. The check that follows covers only the members that are marked as within it. On 30 measured exchange enthalpies (nearly all the mean, per ligand, of replacing all of a centre's halides, methyls or hydrides with HF or water), ωB97M-V is off by a mean of 5 kJ/mol (11%), and passes the marks that were set beforehand."], "members": [{"member": "SiH(NMe2)3 (X = H)", "note": "It's within the check.", "ωB97M-V": -104.6, "PBE0-D3(BJ)": -95.5, "r²SCAN-D4": -108.7, "ωB97M(2)": -102.3, "CCSD(T)": -104.7}, {"member": "SiMe(NMe2)3 (X = Me)", "note": "It's within the check.", "ωB97M-V": -115.1, "PBE0-D3(BJ)": -108.9, "r²SCAN-D4": -119.9, "ωB97M(2)": -115.9, "CCSD(T)": -116.7}, {"member": "Si(NMe2)4 (X = NMe2, dimethylamido)", "ωB97M-V": -39.9, "PBE0-D3(BJ)": -38.4, "r²SCAN-D4": -44.9, "ωB97M(2)": -40.3, "CCSD(T)": -40.0}], "agreement": {"margin": 4.0, "all methods": {"on_each_member's_sign": {"agree": 3, "disagree": 0}, "on_each_pair's_order": {"agree": 3, "disagree": 0}}, "PBE0-D3(BJ) against ωB97M-V": {"on_each_member's_sign": {"agree": 3, "disagree": 0}, "on_each_pair's_order": {"agree": 3, "disagree": 0}, "mean_difference": 5.6, "mean_absolute_difference_as_percent_of_the_mean_size": 6.5, "mean_absolute_difference_in_changes_between_members_as_percent_of_their_mean_size": 10.1}, "r²SCAN-D4 against ωB97M-V": {"on_each_member's_sign": {"agree": 3, "disagree": 0}, "on_each_pair's_order": {"agree": 3, "disagree": 0}, "mean_difference": -4.63, "mean_absolute_difference_as_percent_of_the_mean_size": 5.4, "mean_absolute_difference_in_changes_between_members_as_percent_of_their_mean_size": 1.2}, "ωB97M(2) against ωB97M-V": {"on_each_member's_sign": {"agree": 3, "disagree": 0}, "on_each_pair's_order": {"agree": 3, "disagree": 0}, "mean_difference": 0.367, "mean_absolute_difference_as_percent_of_the_mean_size": 1.3, "mean_absolute_difference_in_changes_between_members_as_percent_of_their_mean_size": 4.1}, "CCSD(T) against ωB97M-V": {"on_each_member's_sign": {"agree": 3, "disagree": 0}, "on_each_pair's_order": {"agree": 3, "disagree": 0}, "mean_difference": -0.6, "mean_absolute_difference_as_percent_of_the_mean_size": 0.7, "mean_absolute_difference_in_changes_between_members_as_percent_of_their_mean_size": 2.0}}}, {"quantity": "the saddle point's enthalpy over the separate reactants at 298 K, in kJ/mol", "methods_and_checks": ["Single points, in Gaussian bases, on PBE0-D3(BJ) structures, with shared vibrational and spin–orbit terms. CCSD(T) is in a triple-zeta basis, with MP2's correction to quadruple zeta. A member may never have been made. The check that follows covers only the members that are marked as within it. A check on 9 measured activation energies (of β-hydride elimination from alkyls of B, Al and Ga, and of the decay of SiH4, Si2H6 and GeH4) missed its marks, as only 5 gave a saddle in PBE0. With ωB97M-V added for such saddles, 9 of the same cases give one, and ωB97M-V is off by a mean of 10 kJ/mol (6.3%), and most on Si2H6, whose saddle lies under its products. Its changes between like molecules are 83% off, and too few are clear for a verdict. Any complex of the two reactants isn't calculated here. Where a Lewis acid meets a base such as NH3 or H2O, the barrier from their complex can be higher by 100 kJ/mol or more."], "members": [{"member": "SiH(NMe2)3 (X = H)", "ωB97M-V": 140.3, "PBE0-D3(BJ)": 134.9, "r²SCAN-D4": 127.7, "ωB97M(2)": 146.6, "CCSD(T)": 149.1}, {"member": "SiMe(NMe2)3 (X = Me)", "ωB97M-V": 195.1, "PBE0-D3(BJ)": 189.7, "r²SCAN-D4": 179.0, "ωB97M(2)": 201.3, "CCSD(T)": 202.7}, {"member": "Si(NMe2)4 (X = NMe2, dimethylamido)", "ωB97M-V": 100.0, "PBE0-D3(BJ)": 96.3, "r²SCAN-D4": 88.4, "ωB97M(2)": 101.0, "CCSD(T)": 102.3}], "agreement": {"margin": 4.0, "all methods": {"on_each_member's_sign": {"agree": 3, "disagree": 0}, "on_each_pair's_order": {"agree": 3, "disagree": 0}}, "PBE0-D3(BJ) against ωB97M-V": {"on_each_member's_sign": {"agree": 3, "disagree": 0}, "on_each_pair's_order": {"agree": 3, "disagree": 0}, "mean_difference": -4.83, "mean_absolute_difference_as_percent_of_the_mean_size": 3.3, "mean_absolute_difference_in_changes_between_members_as_percent_of_their_mean_size": 1.8}, "r²SCAN-D4 against ωB97M-V": {"on_each_member's_sign": {"agree": 3, "disagree": 0}, "on_each_pair's_order": {"agree": 3, "disagree": 0}, "mean_difference": -13.4, "mean_absolute_difference_as_percent_of_the_mean_size": 9.3, "mean_absolute_difference_in_changes_between_members_as_percent_of_their_mean_size": 4.7}, "ωB97M(2) against ωB97M-V": {"on_each_member's_sign": {"agree": 3, "disagree": 0}, "on_each_pair's_order": {"agree": 3, "disagree": 0}, "mean_difference": 4.5, "mean_absolute_difference_as_percent_of_the_mean_size": 3.1, "mean_absolute_difference_in_changes_between_members_as_percent_of_their_mean_size": 5.6}, "CCSD(T) against ωB97M-V": {"on_each_member's_sign": {"agree": 3, "disagree": 0}, "on_each_pair's_order": {"agree": 3, "disagree": 0}, "mean_difference": 6.23, "mean_absolute_difference_as_percent_of_the_mean_size": 4.3, "mean_absolute_difference_in_changes_between_members_as_percent_of_their_mean_size": 6.8}}}]}